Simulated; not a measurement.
{"formula": "KLiSe2", "space_group": "I-42d", "property": "plasma frequency and Fermi velocity", "method": {"name": "r²SCAN+rVV10", "program": "The DFT code and BoltzTraP2 26.3.1", "known_error": "In our tests on 28 metals, its plasma frequencies missed the measured ones by 13% in the median and were mostly too high, most of all in the magnets Fe and FeSn, at 1.7 and 2.6 times the measured."}, "caution": "Some of these results are doubtful; see the notes after them.", "structure": {"cell": {"a": 5.242, "c": 16.384}, "sites": [["K", "4a", 0, 0, 0], ["Li", "4b", 0, 0, 0.5], ["Se", "8d", 0.4389, 0.25, 0.125]], "relaxed_in": "r²SCAN+rVV10", "starting_structure": "a calculated one from the Alexandria database"}, "values": {"plasma_frequency_eV": null, "rms_fermi_velocity_1e5_m_per_s": null, "resistivity_times_mean_free_path_1e-16_ohm_m2": null}, "ground_state": {"method": "r²SCAN+rVV10", "program": "dft", "energy_above_hull_meV_per_atom": 115, "magnetic_order": "none"}, "notes_on_the_results": {"notes": ["The sums over the Fermi surface are at 300 K, without spin–orbit coupling. The plasma frequency is Drude's, unscreened. All electrons are taken to have one mean free path λ, which isn't calculated. Correlations that make electrons heavier are left out. The figures below failed a check, so they are only a guide, and aren't given as values.", "The plasma frequency is 2.27 eV in the ab plane and 0.12 along c, with a root mean square of 1.85. The root-mean-square velocity is 7.36 × 10⁵ m/s. On their own k-mesh, these sums have 0.068 states per eV and atom at the Fermi level.", "The resistivity times λ is 83.7 × 10⁻¹⁶ Ω m² in the ab plane and 15000 along c, with a harmonic mean of 125. A product of over 999 isn't given as a value, since it is only rough, and the k-mesh's noise can make it far too low.", "These figures aren't settled: between the two densest k-meshes that were used, the lowest, the middle and the highest plasma frequency differ by 0.03, 0.74 and 0.74 eV, and their root mean square by 33%.", "A plasma frequency under 0.2 eV may be mostly the k-mesh's noise.", "These figures fail our check of the slopes at some points, where the interpolated ones are about 43% too shallow.", "The remaining notes are on the crystal's structure and ground state.", "The ground state's bands, in r²SCAN+rVV10, touch or overlap only slightly, and that functional can close a real gap."]}, "run_times": {"this_property": ["r²SCAN+rVV10 single point with band energies (8 atoms, 243 k-points, bands at 46 k-points): 10 s on 4 vCPUs (AMD EPYC).", "r²SCAN+rVV10 single point with band energies, 24 runs (8 atoms, 243 k-points): from 6 s (bands at 244 k-points) to 95 s (bands at 812 k-points) on 16 vCPUs, summing to 8.9 min.", "BoltzTraP2, band interpolation and Boltzmann transport, 5 runs (8 atoms, 4 bands): from 6 s (244 irreducible k-points) to 20 s (1,624 irreducible k-points) on 4 vCPUs (AMD EPYC), summing to 55 s.", "BoltzTraP2, band interpolation and Boltzmann transport, 2 runs (8 atoms, 4 bands): 1.9 min (4,350 irreducible k-points) and 14 min (12,054 irreducible k-points) on 32 vCPUs.", "Together these used 11 vCPU-hours."]}}